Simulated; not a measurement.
{"fragment": "AlHCp", "formula": "AlC5H6", "abbreviations": {"Cp": "cyclopentadienyl, C5H5"}, "face": "Al₃Sc(111)", "about": "Part of a network of reactions for the thermal atomic layer deposition of Al3Sc on itself. The slab was cut from the crystal at rev-vdW-DF2's lattice (a = 4.094 Å), and is 7.3 Å thick, with its lowest 50% of atoms held and Al and Sc outermost. In rev-vdW-DF2 it had the lowest surface energy of 9 endings of 5 low-index faces that aren't polar, each in its smallest cell, at chemical potentials midway between those of the film's equilibria with its two neighbouring solids. In rev-vdW-DF2's tests of this slab with Cl, CO and an adatom, a finer k-mesh than the energies' moved an energy of adsorption by up to 0.03 eV (2.3%), a wider cell (where the site was the same) by 0.04 eV (2.8%), and more held layers by 0.11 eV (7.6%), where the percentages are of those energies' mean size.", "method": "Plane-wave PAW DFT. rev-vdW-DF2 made the structures and vibrations, from starts that learned potentials proposed, and r²SCAN+rVV10, optB88-vdW and RPBE are single points on those structures. optB88-vdW is close kin to rev-vdW-DF2, so their agreement shows little, and RPBE has no dispersion, so it binds large fragments too weakly. A star marks what is adsorbed. Each fragment is alone in its cell on a clean face, where a film that grows is crowded and rough. Energies are electronic, with no zero-point energy unless they say so. The slab is Al48Sc16, with its lowest 32 atoms held, in a cell of 1.16 nm² by 25 Å, with a dipole correction. Its k-mesh is 2×2 shifted for structures and 3×3 shifted for energies, which are extrapolated from a Gaussian smearing of 0.2 eV. Each energy had a search for lower electronic states. rev-vdW-DF2's also tested for a magnet, and the other methods have spin only where it found one. Free molecules and solids were relaxed in rev-vdW-DF2 too, in cells and meshes of their own, and each method has one cutoff for them and the slab. Atoms count as bonded within 1.22 times the sum of their covalent radii plus 0.1 Å, and hollows of different stacking aren't told apart. Wavenumbers are with the slab held still, so by the reduced mass the stretch of a bond to one of its atoms is too low, by up to about half where that atom is much the lighter.", "search": "The learned potential PET-MAD relaxed 112 starts, which were made by docking it at random sites. It then tried 96 changes to the lowest. Another learned potential relaxed 144 more starts. DFT relaxed 5 of the proposed structures.", "known_errors": ["Against 9 binding energies of H, O and small molecules on Ru, Rh and Ir, derived from measurements, the mean absolute error was 0.33 eV (29% of the mean size) in rev-vdW-DF2, 0.49 (43%) in r²SCAN+rVV10, 0.33 (29%) in optB88-vdW and 0.29 (25%) in RPBE. In rev-vdW-DF2, all of them were too strong. RPBE's error is mostly that of NH₃ and two alkanes, which it binds too weakly or not at all. In rev-vdW-DF2, 7 differences between them of over 0.2 eV (0.61 on average) were 25% off, and 100% had the right sign. So rev-vdW-DF2 missed our pass mark (0.2 eV and 25%, with differences under 50% off and 85% right in sign). Trends between faces are barely tested. No measured case had a halogen, a precursor or a large ligand, or was on Mo or a compound.", "In all 26 whole reactions that were checked against tabulated enthalpies (of metal halides, carbonyls and RuO₄), all four methods put the way from the gaseous precursor to the film too far uphill, by a mean 1.6 to 1.9 eV a molecule (47% to 57% of the mean size). Their spread doesn't show this error, and how it's shared among the steps is unknown.", "A random 75 early fragments were searched again, about three times as hard and from another seed. In rev-vdW-DF2 that found a state over 0.1 eV lower (3% of a mean formation energy) in 6 of them, by at most 0.8 eV. The larger ones among them had had about 50 to 65 starts on PET-MAD, where later ones have 112."], "first_starts_that_became_something_else_on_PET-MAD": {"Al(Cp)* + H*": 30}, "formation_energy_eV": {"reaction": "Al(solid) + 5 CH4(g) → AlH(Cp)* + 7 H2(g)", "rev-vdW-DF2": 4.68, "r²SCAN+rVV10": 5.35, "optB88-vdW": 4.57, "RPBE": 5.91, "range": "1.34 eV, 26% of their mean size (0.78 eV without RPBE)", "signs": "agree"}, "in_rev-vdW-DF2": {"bonded": "Al to 2 Al and 1 Sc; H to 1 Sc", "bonds_to_the_slab_Å": {"Al1–Sc(s)": [2.71], "Al1–Al(s)": [2.84, 2.85], "H12–Sc(s)": [1.98]}, "own_bonds_Å": {"Al1–C2": 2.25, "Al1–C4": 2.25, "C2–C4": 1.42, "Al1–C6": 2.25, "C4–C6": 1.42, "Al1–C8": 2.28, "C6–C8": 1.43, "Al1–C10": 2.29, "C2–C10": 1.43, "C8–C10": 1.42, "Al1–H12": 1.71}, "bader_charge_e": -0.18, "bader_charges_e": {"Al1": 1.34, "C2": -0.23, "C4": -0.2, "C6": -0.23, "C8": -0.21, "C10": -0.2}, "work_function_eV": {"clean": 4.43, "with_it": 3.91}, "d_band_centre_of_the_bonded_atoms_when_clean_eV": 1.95, "largest_move_of_a_slab_atom_Å": 0.05, "wavenumbers_cm-1": "28 35 48 104 130 151 205 227 370 429 593 601 775 784 807 838 840 874 881 1000 1004 1051 1052 1114 1201 1245 1323 1338 1341 1414 1419 3129 3134 3143 3146 3156", "poses_and_their_eV_above_it_on_the_structures_mesh": [["Al to 2 Al and 1 Sc; H to 1 Sc", 0.0], ["Al to 2 Al and 1 Sc; H to 1 Sc", 0.03]], "structure_Å": "Al1 0.00 0.00 2.11; C2 0.04 1.36 3.91; H3 0.63 2.28 3.90; C4 0.51 0.07 4.30; H5 1.52 -0.17 4.62; C6 -0.55 -0.86 4.12; H7 -0.50 -1.93 4.29; C8 -1.69 -0.14 3.64; H9 -2.65 -0.57 3.38; C10 -1.32 1.23 3.52; H11 -1.96 2.03 3.14; H12 1.46 -0.82 1.79; Sc(s) 1.25 -0.70 -0.18; Al(s) -1.66 -0.77 -0.05; Al(s) -0.15 1.85 -0.05"}, "run_times": ["a search for a fragment's poses with the learned potential PET-MAD (76 atoms): 454 s on 16 vCPUs (AMD EPYC).", "relaxations with a learned potential, and not DFT (76 atoms): 12 s on one shared H100.", "rev-vdW-DF2 relaxation of a slab, 6 runs (64 to 76 atoms): 17 to 283 s each on 16 vCPUs (AMD EPYC).", "rev-vdW-DF2 single point on a slab, with a search for lower electronic states, 3 runs (64 to 76 atoms): 14 to 350 s each on 16 vCPUs (AMD EPYC).", "r²SCAN+rVV10 single point on a slab, with a search for lower electronic states, 2 runs (64 to 76 atoms): 59 to 136 s each on 16 vCPUs (AMD EPYC).", "optB88-vdW single point on a slab, with a search for lower electronic states, 2 runs (64 to 76 atoms): 23 to 39 s each on 16 vCPUs (AMD EPYC).", "RPBE single point on a slab, with a search for lower electronic states, 2 runs (64 to 76 atoms): 12 to 38 s each on 16 vCPUs (AMD EPYC).", "rev-vdW-DF2 force constants of an adsorbate by finite differences in the DFT code, 2 runs (76 atoms): 537 to 557 s each on 16 vCPUs (AMD EPYC)."]}